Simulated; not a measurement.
{"formula": "C4H6N2O4S", "space_group": "P-1", "property": "electric field gradients and quadrupole couplings", "method": {"name": "r²SCAN+rVV10", "program": "dft", "known_error": "In our tests on 74 crystals, 83 quadrupole couplings of various elements lay typically 10% from the measured ones, and within 25% four times in five, though small ones can be far off."}, "notes": ["The gradients are for atoms at rest. Vzz is the tensor's principal value of largest size. A coupling is the size of eQVzz/h, for the isotope's tabulated quadrupole moment Q (Stone, IAEA, INDC(NDS)-0833, 2021). A site's number counts its element's sites in the structure's order.", "Our tests had no ²H, and no ¹⁴N in a molecule. Where water or a CH₃, NH₃ or NH₄ group turns, a measured coupling is an average, and can be far smaller.", "The remaining notes are on the crystal's structure and ground state.", "In a crystal of molecules, the gap in r²SCAN+rVV10 was typically 35 to 45% narrower than by G₀W₀ in our tests."], "caution": "Some of these results are doubtful; see the notes after them.", "values": {"sites": {"C1": {"Vzz_1e21_V_per_m2": -3.54, "asymmetry": 0.87}, "C2": {"Vzz_1e21_V_per_m2": 3.46, "asymmetry": 0.8}, "C3": {"Vzz_1e21_V_per_m2": -3.62, "asymmetry": 0.89}, "C4": {"Vzz_1e21_V_per_m2": 3.54, "asymmetry": 0.86}, "C5": {"Vzz_1e21_V_per_m2": 3.25, "asymmetry": 0.75}, "C6": {"Vzz_1e21_V_per_m2": 3.51, "asymmetry": 0.78}, "C7": {"Vzz_1e21_V_per_m2": -3.67, "asymmetry": 0.81}, "C8": {"Vzz_1e21_V_per_m2": -3.58, "asymmetry": 0.85}, "H1": {"Vzz_1e21_V_per_m2": 2.72, "asymmetry": 0.06, "isotope": "2H", "quadrupole_coupling_size_MHz": 0.188, "highest_NQR_line_MHz": 0.144}, "H2": {"Vzz_1e21_V_per_m2": 2.66, "asymmetry": 0.04, "isotope": "2H", "quadrupole_coupling_size_MHz": 0.184, "highest_NQR_line_MHz": 0.14}, "H3": {"Vzz_1e21_V_per_m2": 2.23, "asymmetry": 0.18, "isotope": "2H", "quadrupole_coupling_size_MHz": 0.154, "highest_NQR_line_MHz": 0.123}, "H4": {"Vzz_1e21_V_per_m2": 1.82, "asymmetry": 0.2, "isotope": "2H", "quadrupole_coupling_size_MHz": 0.126, "highest_NQR_line_MHz": 0.101}, "H5": {"Vzz_1e21_V_per_m2": 2.74, "asymmetry": 0.08, "isotope": "2H", "quadrupole_coupling_size_MHz": 0.189, "highest_NQR_line_MHz": 0.145}, "H6": {"Vzz_1e21_V_per_m2": 2.73, "asymmetry": 0.06, "isotope": "2H", "quadrupole_coupling_size_MHz": 0.189, "highest_NQR_line_MHz": 0.144}, "H7": {"Vzz_1e21_V_per_m2": 1.95, "asymmetry": 0.19, "isotope": "2H", "quadrupole_coupling_size_MHz": 0.135, "highest_NQR_line_MHz": 0.107}, "H8": {"Vzz_1e21_V_per_m2": 2.65, "asymmetry": 0.04, "isotope": "2H", "quadrupole_coupling_size_MHz": 0.183, "highest_NQR_line_MHz": 0.139}, "H9": {"Vzz_1e21_V_per_m2": 2.67, "asymmetry": 0.06, "isotope": "2H", "quadrupole_coupling_size_MHz": 0.184, "highest_NQR_line_MHz": 0.141}, "H10": {"Vzz_1e21_V_per_m2": 2.61, "asymmetry": 0.05, "isotope": "2H", "quadrupole_coupling_size_MHz": 0.181, "highest_NQR_line_MHz": 0.138}, "H11": {"Vzz_1e21_V_per_m2": 2.69, "asymmetry": 0.05, "isotope": "2H", "quadrupole_coupling_size_MHz": 0.186, "highest_NQR_line_MHz": 0.142}, "H12": {"Vzz_1e21_V_per_m2": 2.19, "asymmetry": 0.19, "isotope": "2H", "quadrupole_coupling_size_MHz": 0.152, "highest_NQR_line_MHz": 0.121}, "O1": {"Vzz_1e21_V_per_m2": 14.2, "asymmetry": 0.91, "isotope": "17O", "quadrupole_coupling_size_MHz": 8.82, "highest_NQR_line_MHz": 2.37}, "O2": {"Vzz_1e21_V_per_m2": 13.0, "asymmetry": 0.2, "isotope": "17O", "quadrupole_coupling_size_MHz": 8.02, "highest_NQR_line_MHz": 2.39}, "O3": {"Vzz_1e21_V_per_m2": 12.7, "asymmetry": 0.12, "isotope": "17O", "quadrupole_coupling_size_MHz": 7.84, "highest_NQR_line_MHz": 2.34}, "O4": {"Vzz_1e21_V_per_m2": 12.7, "asymmetry": 0.11, "isotope": "17O", "quadrupole_coupling_size_MHz": 7.84, "highest_NQR_line_MHz": 2.35}, "O5": {"Vzz_1e21_V_per_m2": 14.2, "asymmetry": 0.9, "isotope": "17O", "quadrupole_coupling_size_MHz": 8.78, "highest_NQR_line_MHz": 2.36}, "O6": {"Vzz_1e21_V_per_m2": 12.7, "asymmetry": 0.12, "isotope": "17O", "quadrupole_coupling_size_MHz": 7.86, "highest_NQR_line_MHz": 2.35}, "O7": {"Vzz_1e21_V_per_m2": 13.1, "asymmetry": 0.25, "isotope": "17O", "quadrupole_coupling_size_MHz": 8.13, "highest_NQR_line_MHz": 2.41}, "O8": {"Vzz_1e21_V_per_m2": 12.7, "asymmetry": 0.17, "isotope": "17O", "quadrupole_coupling_size_MHz": 7.84, "highest_NQR_line_MHz": 2.34}, "N1": {"Vzz_1e21_V_per_m2": -9.32, "asymmetry": 0.49, "Vzz_axis": "at 59° to its shortest bond (to C)", "isotope": "14N", "quadrupole_coupling_size_MHz": 4.61, "highest_NQR_line_MHz": 4.02}, "N2": {"Vzz_1e21_V_per_m2": -2.67, "asymmetry": 0.13, "Vzz_axis": "towards a neighbouring H", "isotope": "14N", "quadrupole_coupling_size_MHz": 1.32, "highest_NQR_line_MHz": 1.03}, "N3": {"Vzz_1e21_V_per_m2": -9.33, "asymmetry": 0.47, "Vzz_axis": "at 59° to its shortest bond (to C)", "isotope": "14N", "quadrupole_coupling_size_MHz": 4.61, "highest_NQR_line_MHz": 4.0}, "N4": {"Vzz_1e21_V_per_m2": -2.5, "asymmetry": 0.09, "Vzz_axis": "towards a neighbouring H", "isotope": "14N", "quadrupole_coupling_size_MHz": 1.23, "highest_NQR_line_MHz": 0.953}, "S1": {"Vzz_1e21_V_per_m2": 5.6, "asymmetry": 0.37, "isotope": "33S", "quadrupole_coupling_size_MHz": 9.4, "highest_NQR_line_MHz": 4.8}, "S2": {"Vzz_1e21_V_per_m2": 5.99, "asymmetry": 0.24, "isotope": "33S", "quadrupole_coupling_size_MHz": 10.1, "highest_NQR_line_MHz": 5.08}}}, "structure": {"cell": {"a": 5.242, "b": 7.399, "c": 16.416, "alpha": 86.34, "beta": 88.01, "gamma": 76.8}, "sites": [["C", "2i", 0.0162, 0.3207, 0.3124], ["C", "2i", 0.0281, 0.765, 0.5267], ["C", "2i", 0.1048, 0.8477, 0.1502], ["C", "2i", 0.1515, 0.8366, 0.067], ["C", "2i", 0.1675, 0.3269, 0.9425], ["C", "2i", 0.1686, 0.3772, 0.3686], ["C", "2i", 0.1846, 0.8229, 0.5811], ["C", "2i", 0.2181, 0.3198, 0.8593], ["H", "2i", 0.0304, 0.3498, 0.2472], ["H", "2i", 0.0451, 0.7977, 0.4618], ["H", "2i", 0.0995, 0.7442, 0.9214], ["H", "2i", 0.1165, 0.2244, 0.7515], ["H", "2i", 0.2111, 0.9156, 0.1893], ["H", "2i", 0.2777, 0.3944, 0.9808], ["H", "2i", 0.2764, 0.8174, 0.7032], ["H", "2i", 0.2987, 0.8997, 0.0368], ["H", "2i", 0.3064, 0.4607, 0.3488], ["H", "2i", 0.3299, 0.9022, 0.5637], ["H", "2i", 0.3661, 0.3798, 0.8277], ["H", "2i", 0.3289, 0.3773, 0.5222], ["O", "2i", 0.1617, 0.7473, 0.862], ["O", "2i", 0.1836, 0.205, 0.6562], ["O", "2i", 0.3745, 0.4126, 0.1281], ["O", "2i", 0.3924, 0.9344, 0.403], ["O", "2i", 0.4246, 0.3987, 0.5724], ["O", "2i", 0.426, 0.7147, 0.2947], ["O", "2i", 0.4774, 0.8441, 0.7712], ["O", "2i", 0.4799, 0.9046, 0.9148], ["N", "2i", 0.017, 0.7496, 0.0214], ["N", "2i", 0.0783, 0.233, 0.8153], ["N", "2i", 0.1471, 0.3329, 0.448], ["N", "2i", 0.1555, 0.7784, 0.6604], ["S", "2i", 0.4531, 0.226, 0.6366], ["S", "2i", 0.4571, 0.771, 0.856]], "relaxed_in": "r²SCAN+rVV10", "starting_structure": "a measured one from the Crystallography Open Database"}, "ground_state": {"method": "r²SCAN+rVV10", "program": "dft", "energy_above_hull_meV_per_atom": 214, "magnetic_order": "none"}, "notes_on_the_results": {"notes": ["By Löwdin's projections, N1's p orbital along the axis of Vzz holds 1.56 electrons, and the two across it 1.13 each on average; N2's p orbital along the axis of Vzz holds 1.37 electrons, and the two across it 1.24 each on average; N3's p orbital along the axis of Vzz holds 1.56 electrons, and the two across it 1.14 each on average. These counts move charge from anions to cations, so they compare only between sites with like neighbours, and to about 0.03 electron. In our tests such counts followed large changes of a gradient, but not always those of about 10%.", "Where the asymmetry is near 1, Vzz's sign and axis say little."]}, "run_times": {"this_property": ["r²SCAN+rVV10 single point with electric field gradients (68 atoms, 70 k-points): 58 s on 16 vCPUs (Intel Xeon).", "r²SCAN+rVV10 single point (68 atoms, 70 k-points): 1.7 min on 16 vCPUs (Intel Xeon).", "Together these used 42 vCPU-minutes."]}}